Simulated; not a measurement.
{"formula": "Sr2AgZn", "space_group": "P2_1/m", "property": "Bader charges", "method": {"name": "r²SCAN, with Bader's analysis of the density", "program": "our DFT code", "known_error": "In our tests on over 100 crystals, our DFT code's and VASP's mean charges of an element differed by 0.01 e in the median, and by about 0.3 e at most, in perchlorates, where our DFT code's match a calculation with all the electrons."}, "notes": ["A Bader charge is not an oxidation state: in a salt it's usually smaller, and in an alloy it also counts how the atoms share the space.", "Our own script averages the atoms' charges, and gives any maximum of the density on a bond between two like atoms of a non-metal or metalloid to those atoms.", "Electrons between the atoms, as in an electride, count as an atom's unless the density has a maximum there."], "structure": {"cell": {"a": 6.373, "b": 4.618, "c": 9.112, "beta": 109.29}, "sites": [["Sr", "2e", 0.2126, 0.25, 0.4294], ["Sr", "2e", 0.7136, 0.25, 0.9286], ["Ag", "2e", 0.1616, 0.25, 0.7801], ["Zn", "2e", 0.6585, 0.25, 0.2799]], "relaxed_in": "r²SCAN", "starting_structure": "a calculated one from the Alexandria database"}, "values": {"mean_charges_e": {"Sr": 1.25, "Ag": -1.42, "Zn": -1.07}, "mean_basin_volumes_Å3": {"Sr": 24.4, "Ag": 40.8, "Zn": 36.9}}, "ground_state": {"method": "r²SCAN", "program": "our DFT code", "energy_above_hull_meV_per_atom": 6, "magnetic_order": "none"}, "run_times": {"this_property": ["Our DFT code, r²SCAN single point with Bader charges (8 atoms, 378 k-points): 14 s on 16 vCPUs (AMD EPYC)."]}}